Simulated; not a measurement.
{"formula": "Ba8AuO2", "space_group": "C2/m", "property": "magnetic moments under pressure", "method": {"name": "r²SCAN+rVV10, from cells of slightly less and more volume with the shape and atoms relaxed, at 0 K", "program": "dft", "known_error": "In our tests of r²SCAN on three strongly magnetic metals, the net moment's fall with pressure was within 12% of the measured one in two of them, but three times too small in YFe₂, and in 29 crystals whose d ln m/d ln V was 1 or more, another meta-GGA found no magnetic order in half, and typically differed by a factor of two in the rest."}, "notes": ["Its molecules, chains or layers are only weakly bound to one another, so the modulus, and any slope per GPa, is rough.", "The values leave out spin–orbit coupling.", "The remaining notes are on the crystal's structure and ground state.", "r²SCAN+rVV10 can give a metal moments that are too large, or that the real one lacks, and can choose the wrong order."], "caution": "The crystal's structure or ground state is in some doubt; see the notes after the results.", "values": {"log_moment_slope_with_log_volume": -0.68, "hydrostatic_bulk_modulus_GPa": 9.8}, "structure": {"cell": {"a": 15.865, "b": 9.553, "c": 7.371, "beta": 93.05}, "sites": [["Ba", "4i", 0.1608, 0, 0.314], ["Ba", "4i", 0.3256, 0, 0.7491], ["Ba", "8j", 0.1019, 0.2171, 0.7568], ["Au", "2a", 0, 0, 0], ["O", "4i", 0.175, 0, 0.6614]], "relaxed_in": "r²SCAN+rVV10", "starting_structure": "a calculated one from the Alexandria database"}, "ground_state": {"method": "r²SCAN+rVV10", "program": "dft", "energy_above_hull_meV_per_atom": 24, "magnetic_order": "ferromagnetic"}, "notes_on_the_results": {"notes": ["With 2% less and more volume (steps of 0.02 in ln V), and the shape and atoms relaxed, in the same magnetic order, the pressure changes by +0.20 and −0.19 GPa, which is a bulk modulus of 9.8 GPa. Each 1% of volume changes a by 0.17%, b by 0.40% and c by 0.43%, and the angles too.", "The integral of the spin density's size, which is 0.32 μB per atom, changes by +1.37% when squeezed and by −1.35% when stretched, so d ln m/d ln V is −0.68. The net moment changes by +0.033 and −0.044 μB per formula unit.", "The remaining notes are on the crystal's structure and ground state.", "Another structure of this formula, one from Alexandria in space group C2/m too, with much the same sites, lies 6 meV per atom below the crystal."]}, "run_times": {"this_property": ["r²SCAN+rVV10 relaxation in a fixed cell, 9 runs (11 atoms, 192 k-points, spin-polarised): from 63 s (3 steps) to 5.2 min (4 steps) on 16 vCPUs, summing to 28 min."]}}